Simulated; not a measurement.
{"formula": "Ba2MgB2S6", "space_group": "C2/m", "property": "band gap's change with temperature", "method": {"name": "the non-adiabatic theory of Allen, Heine and Cardona, with r²SCAN's electrons and harmonic phonons from displaced atoms in a supercell, and a learned potential's thermal expansion", "program": "VASP 6.6.1, with our DFT code for the Born charges, the electronic permittivity and the expansion's effect on the gap; UPET 0.3.1 for the learned potentials; phonopy 4.13.0 to test the phonons; and our own scripts for the force constants, the longest polar waves, Fröhlich's estimate and the expansion", "known_error": "In our tests on tetrahedral group IV, III–V and II–VI semiconductors, 12 slopes near 300 K were typically 12% off measurement, mostly too gentle, and 15 zero-point shifts 40% off (most against the values in Miglio et al., arXiv:2011.12765), mostly too large in size, but other crystals may err far more: in LiH the method missed nearly all of the gap's measured fall from 0 to 300 K."}, "notes": ["Each shift, and each change of the cell, is from the static crystal, whose atoms are at rest. A band edge's shift is positive upward in energy. The edges' wave vectors are the ground state's, and a real or warm crystal may order its valleys otherwise. Excitons, spin–orbit coupling and the phonons' anharmonicity are left out.", "The thermal expansion is by the quasi-harmonic approximation to first order, in the learned potential PET-OMAD, on a structure that the potential relaxed and DFT didn't. Its strains are put on the cell that is given, and DFT gives their effect on the gap.", "Such potentials' expansions are typically 10 to 20% off measurement, and sometimes far more, and they often err on which axis expands more.", "The phonons were calculated in one supercell, of 44 atoms and with one wave vector for its electrons, and interpolated to a mesh of 12×12×10, with a correction for longer polar waves.", "A broadening of the levels by 20 meV leaves the polar phonons' part of the slope unsure by about 20%, and usually too steep.", "Fröhlich's binding, αħω, is what the field of the polar phonons alone would give a carrier at its band edge, and is only for comparison. Its mass is the square of the mean of √m over directions and over the edge's bands, a polar phonon's energy from the edge.", "A band edge's k is in the reciprocal vectors of the cell that is given.", "The gap at 300 K is the ground state's gap plus the shift, so it has that gap's error.", "The remaining notes are on the crystal's structure and ground state.", "The gap in r²SCAN is typically 20 to 30% too narrow, by our tests."], "caution": "Some of these results are doubtful; see the notes after them.", "structure": {"cell": {"a": 11.452, "b": 6.45, "c": 7.671, "beta": 118.28}, "sites": [["Ba", "4i", 0.2078, 0, 0.7048], ["Mg", "2a", 0, 0, 0], ["B", "4i", 0.4462, 0, 0.2342], ["S", "4i", 0.272, 0, 0.1652], ["S", "8j", 0.0383, 0.2572, 0.2775]], "relaxed_in": "r²SCAN", "starting_structure": "a calculated one from the Alexandria database"}, "values": {"slope_at_300_K_meV_per_K": -0.44, "zero_point_shift_meV": -196, "shift_at_300_K_meV": -272, "change_from_0_to_300_K_meV": -76, "band_gap_at_300_K_in_r²SCAN_eV": 1.88, "by_vibrations_at_a_fixed_lattice": {"slope_at_300_K_meV_per_K": -0.52, "zero_point_shift_meV": -206, "shift_at_300_K_meV": -305}, "by_thermal_expansion": {"slope_at_300_K_meV_per_K": 0.08, "zero_point_shift_meV": 10, "shift_at_300_K_meV": 33}, "valence_edge_at_a_fixed_lattice": {"at": "a point near k = (0.04, 0, −0.26)", "slope_at_300_K_meV_per_K": 0.28, "zero_point_shift_meV": 111, "shift_at_300_K_meV": 164}, "conduction_edge_at_a_fixed_lattice": {"at": "a point near k = (0.37, 0, −0.18)", "slope_at_300_K_meV_per_K": -0.24, "zero_point_shift_meV": -95, "shift_at_300_K_meV": -141}, "frohlich_coupling": {"hole": 3.4, "electron": 2.6}, "frohlich_binding_meV": {"hole": 103, "electron": 80}, "frohlich_mass_m_e": {"hole": 1.3, "electron": 0.77}, "mean_electronic_permittivity": 4.7, "mean_static_permittivity": 12.8, "mean_polar_phonon_meV": 31, "mean_phonon_meV": 34, "rms_displacement_along_one_axis_pm": {"B": {"0 K": 6.1, "300 K": 9.9}, "Mg": {"0 K": 6.8, "300 K": 13.5}, "S": {"0 K": 5.7, "300 K": 11.5}, "Ba": {"0 K": 4.3, "300 K": 11.6}}, "volume_change_in_a_learned_potential_percent": {"0 K": 0.69, "300 K": 2.04}, "axes_change_at_300_K_in_a_learned_potential_percent": {"a": 0.46, "b": 0.6, "c": 0.9}}, "ground_state": {"method": "r²SCAN", "program": "our DFT code", "energy_above_hull_meV_per_atom": 38, "band_gap_eV": 2.16, "magnetic_order": "none"}, "notes_on_the_results": {"notes": ["A second learned potential, PET-MAD, gives its own expansion, likewise of a structure that it relaxed, which moves the gap by +7 meV at 0 K and +22 meV at 300 K, with a slope of +0.061 meV/K.", "Halving that mesh moves the shifts at 0 and 300 K by 35 and 5 meV, and the slope by 0.15 meV/K, so they are rough.", "The valence edge's shift was taken 0.05 Å⁻¹ from it, at the nearest point that the sums' meshes hold, which makes it less sure.", "In VASP's runs for the vibrations, the gap between the wave vectors of the ground state's edges is 2.17 eV before any shift."]}, "run_times": {"this_property": ["Our DFT code, r²SCAN single point, 8 runs (11 atoms): from 12 s to 18 s (both of those: 180 k-points) on 4 vCPUs (Intel Xeon), summing to 2.1 min.", "Our DFT code, r²SCAN DFPT permittivity and Born charges with their ground state (11 atoms, 60 k-points, further k-points of its own for the field's response): 18 s on 16 vCPUs (AMD EPYC).", "The learned potential PET-OMAD, relaxation, and quasi-harmonic phonons in supercells (11-atom unit cell): 99 s on 4 vCPUs (AMD EPYC).", "Our DFT code, r²SCAN single point with band energies, 9 runs (11 atoms, 36 k-points): from 4 s (bands at 1 k-point) to 14 s (bands at 56 k-points) on 4 vCPUs, summing to 96 s.", "The learned potential PET-MAD, relaxation, and quasi-harmonic phonons in supercells (11-atom unit cell): 2.1 min on 4 vCPUs (AMD EPYC)."]}}